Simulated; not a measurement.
{"formula": "CrSnSe4", "space_group": "C2/m", "property": "Mössbauer parameters", "of": {"nucleus": "119Sn"}, "method": {"name": "r²SCAN+rVV10", "program": "dft", "known_error": "In our tests its isomer shifts missed 27 measured ones by 0.12 mm/s on average, and its splittings were typically a quarter off, and too large for tin(II)."}, "notes": ["The parameters are for atoms at rest. Velocities are for the γ ray of 23.87 keV. The splitting has the sign of eQVzz, for the excited level's tabulated quadrupole moment Q of −132 mb (Stone, IAEA, INDC(NDS)-0833, 2021).", "The hyperfine field rests on the calculated magnetic order, leaves out its orbital and dipolar parts, and isn't given as a value. At Sb in Pd₂MnSb it was 15% too large (Phys. Rev. C 13, OSTI 7362589).", "The isomer shift is against CaSnO₃ or SnO₂, from the density at the nucleus by a straight line that is fitted to the measured shifts of 27 sites. How well it ranks similar crystals hasn't been tested.", "Spin–orbit coupling is left out, which can move the gradients at and beside Sn. In our tests it moved some heavy elements' by next to nothing, and Bi's in Bi₂Se₃ by over half.", "The gradients are those of the magnetic state, whose order, uneven filling of the orbitals or slight distortion can give a site a gradient or an asymmetry that the structure's symmetry forbids.", "Where the asymmetry is near 1, the signs and Vzz's axis say little.", "The remaining notes are on the crystal's structure and ground state.", "Without a U, r²SCAN+rVV10 can turn an insulating sulfide or selenide with moments into a metal, as r²SCAN did GaV₄S₈ in our tests, though most such metals had no gap in HSE06 either.", "r²SCAN+rVV10 can give a metal moments that are too large, or that the real one lacks, and can choose the wrong order."], "values": {"sites": {"Sn": {"isomer_shift_mm_per_s": 1.56, "quadrupole_splitting_mm_per_s": 0.16, "Vzz_1e21_V_per_m2": -1.66, "asymmetry": 0.92, "Vzz_axis": "along c", "contact_hyperfine_field_T": null}}}, "structure": {"cell": {"a": 11.933, "b": 3.651, "c": 6.566, "beta": 101.39}, "sites": [["Cr", "2a", 0, 0, 0], ["Sn", "2d", 0, 0.5, 0.5], ["Se", "4i", 0.13, 0, 0.3519], ["Se", "4i", 0.3775, 0, 0.1107]], "relaxed_in": "r²SCAN+rVV10", "starting_structure": "a calculated one from the Alexandria database"}, "ground_state": {"method": "r²SCAN+rVV10", "program": "dft", "energy_above_hull_meV_per_atom": 64, "magnetic_order": "antiferromagnetic"}, "notes_on_the_results": {"notes": ["At Sn the calculation gives a contact hyperfine field of zero.", "By Löwdin's projections, Sn's valence shell holds 1.29 s and 2.08 p electrons, of which the p orbital along the axis of Vzz holds 0.70 electrons, and the two across it 0.69 each on average. These counts move charge from anions to cations, so they compare only between sites with like neighbours, and to about 0.03 electron. In our tests an imbalance of under 0.2 electron followed the gradient poorly. In a few test crystals an s electron was worth about +3.6 mm/s of shift, and a p electron −0.4."]}, "run_times": {"this_property": ["r²SCAN+rVV10 single point with electric field gradients, 2 runs (12 atoms, spin-polarised): 61 s (405 k-points) and 1.9 min (768 k-points) on 16 vCPUs (AMD EPYC).", "r²SCAN+rVV10 single point (12 atoms, 405 k-points, spin-polarised): 85 s on 16 vCPUs (AMD EPYC).", "Together these used 69 vCPU-minutes."]}}